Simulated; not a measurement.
{"formula": "Na3La2UTe6", "space_group": "C2/m", "property": "magnetic ground state among collinear orders", "method": {"name": "r²SCAN+rVV10", "program": "dft", "known_error": "On compounds of Ce, Yb and the actinides in our tests, it told rightly whether a magnet has a net moment or is an antiferromagnet in 29 of 41, and gave moments to 30 of 43 that have no magnetic order. Its competing phases and elements may have used any of our builds. Put on one zero, their energies agreed within 0.13 meV per atom in nine of ten, but about one magnetic run in fifty ended in another state."}, "notes": ["The moments are spins alone, and a site's is that within a sphere whose radius is about 0.4 of its atom's shortest bond.", "The values with spin–orbit coupling rest on a further run, with no atom moved and the spins started along c. All the others leave it out. A small change in an actinide's spin doesn't show that the coupling matters little.", "A partly filled 5f shell has several states in r²SCAN, and a calculation can end in one that is up to 0.1 eV per atom above the lowest, with another gap and another ranking of the magnetic orders.", "The moments on uranium are the spins alone, without the orbital moment, which opposes the spin and is usually as large or larger. The real moments on uranium, and their order, may be quite different, or they may vanish.", "With moments on an open 5f shell, the gap in r²SCAN+rVV10 was typically one to two thirds of HSE06's in our tests, both without spin–orbit coupling, which may narrow them.", "With spin–orbit coupling a gap in r²SCAN+rVV10 is usually too narrow, so it needn't be nearer the real one than the gap without."], "caution": "Some of these results are doubtful; see the notes after them.", "structure": {"cell": {"a": 19.87, "b": 4.589, "c": 9.106, "beta": 102.61}, "sites": [["Na", "2a", 0, 0, 0], ["Na", "4i", 0.3326, 0, 0.667], ["La", "4i", 0.3339, 0, 0.1679], ["U", "2c", 0, 0, 0.5], ["Te", "4i", 0.1642, 0, 0.583], ["Te", "4i", 0.1675, 0, 0.0814], ["Te", "4i", 0.5, 0, 0.2567]], "relaxed_in": "r²SCAN+rVV10", "starting_structure": "a calculated one from the Alexandria database"}, "values": {"magnetic_order": "antiferromagnetic", "kind_of_order_is_decided_in_this_method": true, "net_moment_μB_per_formula_unit": 0.0, "site_moments_μB": {"U": [2.78, -2.78]}, "with_spin_orbit": {"sizes_of_spin_moments_μB": {"U": 2.64}}, "without_it_on_the_same_k_points": {"sizes_of_spin_moments_μB": {"U": 2.78}}, "list_of_orders": [{"order": "the ground state's order (spins opposed in all of the U–U pairs at 4.59 Å, all at 9.11 Å and half at 10.20 Å)", "energy_meV_per_magnetic_atom": -12.0}, {"order": "spins opposed in all of the U–U pairs at 4.59 Å, none at 9.11 Å and half at 10.20 Å", "energy_meV_per_magnetic_atom": -11.9}, {"order": "spins opposed in none of the U–U pairs at 4.59 Å, all at 9.11 Å and all at 10.20 Å", "energy_meV_per_magnetic_atom": -0.2}, {"order": "parallel spins", "energy_meV_per_magnetic_atom": 0}]}, "ground_state": {"method": "r²SCAN+rVV10", "program": "dft", "energy_above_hull_meV_per_atom": 1}, "notes_on_the_results": {"notes": ["By their coarse meshes of k-points, the list's energies can be several meV off.", "Spins are opposed in all of the U–U pairs at 4.59 Å. The spins form alternating (1 1 −1) layers, 4.1 Å apart.", "This is the lowest state found from seven collinear starts. The list's distances and energies, per U, are from rougher runs with fewer k-points, on the structure relaxed from parallel spins. With the full k-points, and relaxed only where that promised a gain, this state lies 2.8 meV per U below parallel spins. Relaxing this order promised next to no gain, so its structure is the one to which the parallel start relaxed. The list leaves out further states, from +0.1 up.", "The ground state's band edges weren't searched for again with spin–orbit coupling, so its gap with that may be too wide."]}}